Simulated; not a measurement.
{"formula": "Ta4Fe3", "space_group": "I4/mmm", "property": "magnetic ground state among collinear orders", "method": {"name": "r²SCAN", "program": "dft", "known_error": "On metals of V to Ni other than oxides and halides in our tests, it told rightly whether a magnet has a net moment or is an antiferromagnet in 82 of 96, made strong magnets' net moments 14% too large on average, and gave moments to 13 of 22 that have no magnetic order. Its competing phases and elements may have used any of our builds. Put on one zero, their energies agreed within 0.13 meV per atom in nine of ten, but about one magnetic run in fifty ended in another state."}, "notes": ["The moments are spins alone, and a site's is that within a sphere whose radius is about 0.4 of its atom's shortest bond.", "A label such as Ta1 counts that element's sites, in the structure's order.", "The values with spin–orbit coupling rest on a further run, with no atom moved and the spins started along c. All the others leave it out.", "The polarisation is averaged over about 0.1 eV.", "Moments that are too large can reverse the polarisation's sign, as they do in iron.", "r²SCAN puts the magnetic metals Cr, Fe and Co too low in energy beside many of their compounds, so one that has been made can seem unstable, most of all where that element is among its competing phases.", "In our tests r²SCAN made most magnetic metals' net moments too large, a few by over half. A weak moment can be several times too large, and even a large one may not be real."], "caution": "Some of these results are doubtful; see the notes after them.", "structure": {"cell": {"a": 3.106, "c": 22.014}, "sites": [["Ta", "4e", 0, 0, 0.1531], ["Ta", "4e", 0, 0, 0.4308], ["Fe", "2a", 0, 0, 0], ["Fe", "4e", 0, 0, 0.2811]], "relaxed_in": "r²SCAN", "starting_structure": "a calculated one from the Alexandria database"}, "values": {"magnetic_order": "ferromagnetic", "kind_of_order_is_decided_in_this_method": true, "net_moment_μB_per_formula_unit": 4.07, "magnetisation_T": 0.45, "site_moments_μB": {"Ta1": -0.35, "Ta2": -0.24, "Fe1": 1.7, "Fe2": 2.32}, "spin_polarisation_at_fermi_level_percent": 0, "with_spin_orbit": {"sizes_of_spin_moments_μB": {"Ta": {"from": 0.24, "to": 0.35}, "Fe": {"from": 1.71, "to": 2.3}}, "net_spin_moment_μB_per_formula_unit": 4.05}, "without_it_on_the_same_k_points": {"sizes_of_spin_moments_μB": {"Ta": {"from": 0.24, "to": 0.36}, "Fe": {"from": 1.7, "to": 2.3}}, "net_spin_moment_μB_per_formula_unit": 4.0}, "list_of_orders": [{"order": "parallel spins", "energy_meV_per_magnetic_atom": 0}, {"order": "spins opposed in none of the Fe2–Fe2 pairs at 2.59 Å, half of the Fe1–Fe2 pairs at 5.30 Å and half at 6.19 Å", "energy_meV_per_magnetic_atom": 18.0}, {"order": "spins opposed in none of the Fe2–Fe2 pairs at 2.59 Å, all of the Fe1–Fe2 pairs at 5.30 Å and all at 6.19 Å", "energy_meV_per_magnetic_atom": 30}, {"order": "spins opposed in all of the Fe2–Fe2 pairs at 2.59 Å, none of the Fe1–Fe2 pairs at 5.30 Å and all at 6.19 Å", "energy_meV_per_magnetic_atom": 273}]}, "ground_state": {"method": "r²SCAN", "program": "dft", "energy_above_hull_meV_per_atom": 43}, "notes_on_the_results": {"notes": ["By their coarse meshes of k-points, the list's energies can be several meV off.", "Another structure of this formula, one from Alexandria in space group P6/mmm, lies 26 meV per atom below the crystal.", "The opposed moments on Ta are too small to count in the order's name, and over 0.5 μB they would make it ferrimagnetic.", "This is the lowest state found from 17 collinear starts. The list's distances and energies, per Fe, are from rougher runs with fewer k-points, on the structure relaxed from parallel spins. With the full k-points, and relaxed only where that promised a gain, the best other state lies 18.7 meV per Fe higher. The list leaves out further states, from +217 up."]}}